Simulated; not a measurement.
{"formula": "Ti2Rh5Au", "space_group": "Pbam", "property": "relaxed structure and formation energy", "method": {"name": "r²SCAN", "program": "dft", "known_error": "On alloys and other crystals with few anions or none in our tests, it missed measured formation enthalpies by 0.05 eV per atom and volumes by 1.5% on average. Its competing phases and elements may have used any of our builds. Put on one zero, their energies agreed within 0.13 meV per atom in nine of ten, but about one magnetic run in fifty ended in another state."}, "notes": ["A learned potential took the relaxation's first steps, and DFT finished it. No distortion of lower symmetry was looked for, except any that an order of spins or orbitals brings, so the crystal may be unstable against one.", "The values with spin–orbit coupling rest on a further run, with no atom moved. All the others leave it out.", "The hull is built from a list of measured and predicted phases of these elements, in the same method. Most of those were relaxed by a learned potential and then loosely by DFT, which in a few left the potential's cell as it was.", "In our tests the cohesive energies of 22 transition metals missed by 0.4 eV per atom on average, and a compound carries its elements' errors in proportion.", "The states at the Fermi level are averaged over about 0.1 eV.", "A label such as Rh1 counts that element's sites, in the structure's order.", "The formation energy is relative to ω-Ti (lower in r²SCAN than its usual form), fcc Rh and fcc Au.", "Our list of phases has no other structure of this formula, so none was compared."], "values": {"formation_energy_eV_per_atom": -0.639, "energy_above_hull_meV_per_atom": 0, "cohesive_energy_eV_per_atom": 5.64, "band_gap_eV": 0.0, "states_at_fermi_level_per_eV_per_atom": 0.65, "unenhanced_sommerfeld_coefficient_mJ_per_K2_per_mol_of_atoms": 1.54, "density_g_per_cm3": 11.68, "volume_Å3_per_atom": 14.35, "magnetic_order": "none", "formation_energy_with_spin_orbit_eV_per_atom": -0.648, "band_gap_with_spin_orbit_eV": 0.0, "states_at_fermi_level_with_spin_orbit_per_eV_per_atom": 0.65, "dimensions_of_bonding": 3, "is_polar": false, "nearest_neighbours_Å": {"Ti–Rh": 2.62, "Rh–Rh": 2.68, "Rh–Au": 2.72}, "neighbours": {"Ti": "10 Rh at 2.62 to 2.83 Å and 2 Au at 2.82 Å [cuboctahedron]", "Rh1": "6 Rh (2 at 2.68 and 4 at 2.75 Å), 2 Au at 2.72 Å and 4 Ti at 2.72 Å [cuboctahedron]", "Rh2": "4 Ti (2 at 2.62, 1 at 2.82 and 1 at 2.83 Å), 6 Rh (2 at 2.69 and 4 at 2.75 Å) and 2 Au at 2.74 Å [cuboctahedron]", "Rh3": "4 Ti (2 at 2.64 and 2 at 2.75 Å), 7 Rh at 2.68 to 2.75 Å and 1 Au at 2.76 Å [cuboctahedron]", "Au": "8 Rh (2 at 2.72, 4 at 2.74 and 2 at 2.76 Å) and 4 Ti at 2.82 Å [cuboctahedron]"}, "shortest_distances_of_other_pairs_Å": {"Ti–Ti": 3.74, "Au–Au": 3.88}, "lowest_mixture_of_other_formulas": [{"formula": "TiRh3", "space_group": "Pm-3m", "share_of_atoms": 0.5, "formation_energy_eV_per_atom": -0.671, "structure_is_from": "the Materials Project"}, {"formula": "TiRh2", "space_group": "Pnma", "share_of_atoms": 0.375, "formation_energy_eV_per_atom": -0.785, "structure_is_from": "OQMD"}, {"formula": "Au", "share_of_atoms": 0.125}], "energy_above_that_mixture_meV_per_atom": -9}, "structure": {"cell": {"a": 5.435, "b": 10.884, "c": 3.881}, "sites": [["Ti", "4g", 0.2304, 0.1318, 0], ["Rh", "2b", 0, 0, 0.5], ["Rh", "4g", 0.2485, 0.3724, 0], ["Rh", "4h", 0.0051, 0.7534, 0.5], ["Au", "2d", 0, 0.5, 0.5]], "relaxed_in": "r²SCAN", "before_relaxation": {"source": "a guess, made by putting other elements into another crystal's structure, and relaxing or resizing it with learned potentials", "space_group": "Pbam", "cell": {"a": 5.447, "b": 10.897, "c": 3.89}, "sites": [["Ti", "4g", 0.2271, 0.1332, 0], ["Rh", "2b", 0, 0, 0.5], ["Rh", "4g", 0.248, 0.3722, 0], ["Rh", "4h", 0.0077, 0.7532, 0.5], ["Au", "2d", 0, 0.5, 0.5]]}}, "notes_on_the_results": {"notes": ["The relaxed crystal is itself among the listed phases, one built by analogy with a form of Ti₂Rh₅Al.", "No lower state came from starting with parallel or opposed spins."]}, "run_times": {"relaxation_and_ground_state": ["The learned potential PET-MAD, first guess at the structure, which DFT may not use (16 atoms): 11 s on 4 vCPUs (AMD EPYC).", "r²SCAN single point, 2 runs (16 atoms): 17 s (140 k-points, light settings) and 27 s (48 k-points, spin-polarised) on 4 vCPUs (Intel Xeon).", "r²SCAN single point, 11 runs (16 atoms): from 8 s to 18 s (both of those: 140 k-points, spin-polarised, light settings) on 16 vCPUs (AMD EPYC), summing to 2.0 min.", "r²SCAN relaxation, 2 runs (16 atoms): 14 s (180 k-points, 5 steps) and 19 s (420 k-points, 3 steps) on 16 vCPUs (AMD EPYC).", "r²SCAN single point with band energies (16 atoms, 210 k-points, bands at 195 k-points): 22 s on 16 vCPUs (AMD EPYC).", "r²SCAN single point with density of states (16 atoms, 108 k-points, 864-point k-mesh for the density of states): 18 s on 16 vCPUs (AMD EPYC).", "r²SCAN+SOC single point with density of states (16 atoms, 108 k-points, 864-point k-mesh for the density of states): 70 s on 16 vCPUs (AMD EPYC).", "Together these used 74 vCPU-minutes."]}}